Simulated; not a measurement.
{"formula": "LaRhAl11", "space_group": "C2/m", "property": "optical response and colour of a metal", "method": {"name": "r²SCAN", "program": "dft", "known_error": "In our tests on 21 metals, its reflectance near 633 nm missed the measured one by 4 percentage points in the median, but by 19 to 28 in copper, TiN and AuAl₂, and in an earlier test by 38 in VN."}, "notes": ["The spectrum is that of independent particles, without local fields or spin–orbit coupling. The free electrons' damping isn't calculated, but taken as 0.1 eV. The transitions between bands are smeared by 0.1 eV, and their lifetimes, which would smooth peaks and dips, are left out.", "A reflectance is a flat surface's at normal incidence, and the colour is that of its mirror reflection in daylight. They and ε are means over polarisations. The film is free-standing and has that mean ε, and the sunlight is AM1.5G. The sphere is far smaller than the wavelength, and a value for a range is a mean over photon energy.", "r²SCAN misplaces the f levels of La, so the transitions from or to them are unreliable.", "The lowest plasmon is taken as the first energy at which ε₁ rises through zero with an ε₂ under 2, or under 5 if that zero is sharp. The strongest peak of energy loss can lie far higher. Over 8 eV ε₁ often grazes zero, so the plasmon can be many eV wide, and another zero could have counted. Its energy hasn't been tested against measurement."], "structure": {"cell": {"a": 5.178, "b": 12.679, "c": 7.238, "beta": 110.25}, "sites": [["La", "2a", 0, 0, 0], ["Rh", "2d", 0, 0.5, 0.5], ["Al", "2c", 0, 0, 0.5], ["Al", "4e", 0.25, 0.25, 0], ["Al", "8j", 0.1114, 0.3892, 0.2329], ["Al", "8j", 0.1833, 0.1754, 0.3595]], "relaxed_in": "r²SCAN", "starting_structure": "a calculated one from the Alexandria database"}, "values": {"unscreened_plasma_energy_of_free_electrons_eV": 5.46, "least_unscreened_plasma_energy_over_polarisations_eV": 4.32, "polarisation_of_plasmon_and_onset": "in the direction in which the crystal conducts best", "lowest_plasmon_eV": 15.22, "interband_onset_eV": null, "reflectance_percent": {"450 nm": 70, "550 nm": 73, "633 nm": 75, "650 nm": 75}, "permittivity_at_633_nm": {"ε1": -22, "ε2": 30}, "interband_ε2": {"0.5 eV": 141, "0.75 eV": 99, "1 eV": 70, "1.25 eV": 58, "1.5 eV": 45, "2 eV": 28, "3 eV": 16, "5 eV": 6.0}, "plasmonic_quality_−ε1/ε2_at_633_nm": 0.74, "colour_CIELAB": {"L*": 88, "a*": 1, "b*": 3, "C*": 3}, "sunlight_absorbed_by_an_opaque_piece_percent": 25, "daylight_through_a_10_nm_film_percent": 14, "width_of_hyperbolic_range_eV": 0.0, "absorption_of_a_small_sphere_in_water_um2_per_um3": {"400 to 700 nm": 9.6, "700 to 1350 nm": 2.2}, "mean_interband_ε2_from_800_to_2500_nm": 78}, "ground_state": {"method": "r²SCAN", "program": "dft", "energy_above_hull_meV_per_atom": 35, "magnetic_order": "none"}, "notes_on_the_results": {"notes": ["The free electrons' plasma energy is 5.46 eV (6.4 at 32° from c, 5.4 at 11° from a and 4.3 along b). The plasmon is given for light polarised in the direction in which the crystal conducts best. With the transitions between bands, the lowest plasmon lies at 15.22 eV, where that polarisation's ε₁ rises through zero and ε₂, with the free electrons' part, is 0.22.", "For light polarised in the direction in which the crystal conducts best, the ε₂ of the transitions between bands is already over 1 at 0.3 eV, the lowest energy that is looked at, so no onset is given. A clear window, in which it stays under 1 just above the plasmon, is looked for only where the plasmon lies under 5 eV.", "At 633 nm, by axis, ε is −29 + 25i at 3° from c, −22 + 34i nearly perpendicular to the bc plane and −15 + 31i along b. Depending on the polarisation, the reflectance runs from 70 to 81%, a contrast of 11 points.", "The absorption of a small sphere of it in water has no strong, clear peak between 0.5 and 5 eV, but rises to 65 μm² per μm³ by 5 eV. The sphere's plasmon needs ε₁ near −3.5 and a small ε₂."]}, "run_times": {"this_property": ["r²SCAN single point with independent-particle optics (13 atoms, 324 k-points, 117 bands, k·p interpolation between the k-points): 52 s on 16 vCPUs (AMD EPYC)."]}}